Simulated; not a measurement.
{"formula": "MgPdPtIn", "space_group": "F-43m", "property": "relaxed structure and formation energy", "method": {"name": "r²SCAN", "program": "our DFT code", "known_error": "On alloys and other crystals with few anions or none in our tests, it missed measured formation enthalpies by 0.05 eV per atom and volumes by 1.5% on average. Its competing phases and elements may have used any of our builds. Put on one zero, their energies agreed within 0.13 meV per atom in nine of ten, but about one magnetic run in fifty ended in another state."}, "notes": ["A learned potential took the relaxation's first steps, and DFT finished it. No distortion of lower symmetry was looked for, except any that an order of spins or orbitals brings, so the crystal may be unstable against one.", "The values with spin–orbit coupling rest on a further run, with no atom moved. All the others leave it out. In our tests on six compounds, our DFT code and VASP differed by 0.01 eV per atom on average in the coupling's effect on the formation energy.", "The hull is built from a list of measured and predicted phases of these elements, in the same method. Most of those were relaxed by a learned potential and then loosely by DFT, which in a few left the potential's cell as it was.", "In our tests the cohesive energies of 22 transition metals missed by 0.4 eV per atom on average, and a compound carries its elements' errors in proportion.", "The states at the Fermi level are averaged over about 0.1 eV.", "Our list of phases has no other structure of this formula, so none was compared."], "structure": {"cell": {"a": 6.428}, "sites": [["Mg", "4a", 0, 0, 0], ["Pd", "4c", 0.25, 0.25, 0.25], ["Pt", "4d", 0.75, 0.75, 0.75], ["In", "4b", 0.5, 0.5, 0.5]], "relaxed_in": "r²SCAN", "before_relaxation": {"source": "a calculated one from the Alexandria database", "space_group": "F-43m", "cell": {"a": 6.481}, "sites": [["Mg", "4a", 0, 0, 0], ["Pd", "4c", 0.25, 0.25, 0.25], ["Pt", "4d", 0.75, 0.75, 0.75], ["In", "4b", 0.5, 0.5, 0.5]]}}, "values": {"formation_energy_eV_per_atom": -0.738, "energy_above_hull_meV_per_atom": 7, "cohesive_energy_eV_per_atom": 4.21, "band_gap_eV": 0.0, "states_at_fermi_level_per_eV_per_atom": 0.36, "unenhanced_sommerfeld_coefficient_mJ_per_K2_per_mol_of_atoms": 0.84, "density_g_per_cm3": 11.02, "volume_Å3_per_atom": 16.6, "magnetic_order": "none", "formation_energy_with_spin_orbit_eV_per_atom": -0.715, "band_gap_with_spin_orbit_eV": 0.0, "states_at_fermi_level_with_spin_orbit_per_eV_per_atom": 0.36, "dimensions_of_bonding": 3, "is_polar": false, "nearest_neighbours_Å": {"Mg–Pd": 2.78, "Mg–Pt": 2.78, "Pd–In": 2.78}, "neighbours": {"Mg": "4 Pd at 2.78 Å, 4 Pt at 2.78 Å and 6 In at 3.21 Å", "Pd": "4 In at 2.78 Å, 4 Mg at 2.78 Å and 6 Pt at 3.21 Å", "Pt": "4 Mg at 2.78 Å, 4 In at 2.78 Å and 6 Pd at 3.21 Å", "In": "4 Pd at 2.78 Å, 4 Pt at 2.78 Å and 6 Mg at 3.21 Å"}, "lowest_mixture_of_other_formulas": [{"formula": "MgPt", "space_group": "P4/mmm", "share_of_atoms": 0.42, "formation_energy_eV_per_atom": -0.912, "structure_is_by_analogy": true}, {"formula": "MgPd3In2", "space_group": "P-3m1", "share_of_atoms": 0.24, "formation_energy_eV_per_atom": -0.665, "structure_is_by_analogy": true}, {"formula": "Pd13In9", "space_group": "P-3m1", "share_of_atoms": 0.22, "formation_energy_eV_per_atom": -0.588, "structure_is_by_analogy": true}, {"formula": "PtIn2", "space_group": "Fm-3m", "share_of_atoms": 0.12, "formation_energy_eV_per_atom": -0.608, "structure_is_from": "the Materials Project"}], "energy_above_that_mixture_meV_per_atom": 7}, "notes_on_the_results": {"notes": ["The formation energy is relative to hcp Mg, fcc Pd (ferromagnetic in r²SCAN, unlike the real metal; the moments lower that metal by about 10 meV per Pd atom), fcc Pt and tetragonal In.", "No lower state came from starting with parallel or opposed spins."]}, "run_times": {"relaxation_and_ground_state": ["The learned potential PET-MAD, first guess at the structure, which DFT may not use (4 atoms): 18 s on 4 vCPUs (Intel Xeon).", "Our DFT code, r²SCAN single point, 7 runs: from 5 s (4 atoms, 8×8×8 k-mesh, spin-polarised, light settings) to 11 s (8 atoms, 256 k-points, spin-polarised, light settings) on 4 vCPUs (AMD EPYC), summing to 51 s.", "Our DFT code, r²SCAN relaxation, 2 runs (4 atoms, 4 steps): 7 s (8×8×8 k-mesh) and 18 s (15×15×15 k-mesh) on 4 vCPUs (AMD EPYC).", "Our DFT code, r²SCAN single point with band energies (4 atoms, 9×9×9 k-mesh, bands at 132 k-points): 9 s on 4 vCPUs (AMD EPYC).", "Our DFT code, r²SCAN single point with density of states (4 atoms, 13×13×13 k-mesh): 12 s on 4 vCPUs (AMD EPYC).", "Our DFT code, r²SCAN+SOC single point with density of states (4 atoms, 13×13×13 k-mesh): 11 s on 16 vCPUs (AMD EPYC).", "Together these used 11 vCPU-minutes."]}}